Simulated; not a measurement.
{"formula": "BaYAgSe3", "space_group": "Cmcm", "property": "lattice thermal conductivity", "of": {"temperature_K": 600}, "method": {"name": "the phonons' Boltzmann equation with three-phonon, four-phonon and isotope scattering, and wave-like tunnelling between branches, on forces from r²SCAN+rVV10", "program": "The DFT code, phono3py 4.13 and FourPhonon 1.3, with our own scripts for the force constants", "known_error": "In our tests near 300 K, some in PBEsol, crystals that were too anharmonic for this method or had imaginary modes came out at 0.3 to 4 times the measured value."}, "notes": ["An element's sites are numbered in the order in which the structure lists them.", "Wavevectors q are in the reciprocal axes of the conventional cell.", "The remaining notes are on the crystal's structure and ground state.", "r²SCAN+rVV10 puts Cu's and Ag's filled d levels too high, so such a compound's gap is typically 0.6 to 1.1 eV too narrow, and can close."], "caution": "Some of these results are doubtful; see the notes after them.", "values": {"conductivity_W_per_m_K": null}, "structure": {"cell": {"a": 4.253, "b": 14.098, "c": 10.678}, "sites": [["Ag", "4c", 0, 0.4682, 0.25], ["Ba", "4c", 0, 0.7503, 0.25], ["Y", "4a", 0, 0, 0], ["Se", "4c", 0, 0.0787, 0.25], ["Se", "8f", 0, 0.3629, 0.0494]], "relaxed_in": "r²SCAN+rVV10", "starting_structure": "a measured one from the Crystallography Open Database"}, "ground_state": {"method": "r²SCAN+rVV10", "program": "dft", "energy_above_hull_meV_per_atom": 0, "magnetic_order": "none"}, "notes_on_the_results": {"notes": ["The conductivity isn't settled, since in displacements as large as thermal motion's at 600 K the cubic forces are 30.2% of the harmonic ones, and we trust force constants of the lattice at rest only up to 30%. Its phonons' widths are on average 5.0% of their frequencies. The fitted force constants give no imaginary phonon.", "The solution itself came to 0.93 W/(m K), as a mean over directions. That and the figures below may be far off, and count as no values. In our tests, crystals that were too anharmonic mostly came out at 0.4 to 0.9 times their measured conductivities, but CuI at 4 times. The force constants were fitted to the forces in 118 randomly displaced supercells, with Born charges found by perturbation theory with r²SCAN.", "By direction, the solution came to 1.30 W/(m K) along a, 0.65 along b and 0.84 along c.", "The heat capacity is 1.54 MJ/(m³ K). In displacements as large as classical thermal motion's, the cubic forces are 30% of the harmonic ones. The strongest bonds set that figure, which says little of a loosely held atom. Over all the modes, most of which carry little heat, the phonons' widths are on average 5.0% of their frequencies. Four-phonon collisions make 19% of the scattering of those that carry the heat.", "Half of the heat is carried by phonons below 35 cm⁻¹, and nine tenths below 107, in a spectrum that reaches 214. Half is carried by free paths of over 11 nm, in modes that hold 0.99% of the heat capacity. Half is carried by phonons that are faster than 1.9 km/s, and half by those that live longer than 5.4 ps. These medians follow whichever modes still carry the heat, so more scattering can raise them.", "By frequency, in steps of 20 cm⁻¹ from zero, the shares of the heat are 18, 35, 21, 6, 8, 6 and 2%, with 5% above 140. By branch, counted from the lowest at each wavevector, the first 6 carry 19, 21, 25, 4, 4 and 2%, and the other 30 together 25%.", "These are the 8 modes with the largest shares of the heat on this mesh of 750 wavevectors, each with its number of equivalent wavevectors, its frequency, speed and lifetime, and their joint share: branch 3 at q = (1/15, 0, 0), ×2, 21 cm⁻¹, 4.0 km/s, 36 ps, 4.5%; branch 3 at q = (0, 1/5, 0), ×2, 17 cm⁻¹, 3.5 km/s, 42 ps, 3.5%; branch 2 at q = (1/15, 1/5, 0), ×4, 14 cm⁻¹, 2.0 km/s, 63 ps, 3.3%; branch 3 at q = (1/15, 1/5, 1/5), ×8, 35 cm⁻¹, 3.4 km/s, 6.6 ps, 2.0%; branch 3 at q = (1/15, 0, 1/5), ×4, 31 cm⁻¹, 3.5 km/s, 11 ps, 2.0%; branch 3 at q = (1/15, 1/5, 0), ×4, 29 cm⁻¹, 3.9 km/s, 9.4 ps, 1.9%; branch 3 at q = (0, 0, 1/5), ×2, 25 cm⁻¹, 3.6 km/s, 14 ps, 1.9%; branch 1 at q = (1/15, 1/5, 1/5), ×8, 18 cm⁻¹, 1.9 km/s, 18 ps, 1.6%. The modes nearest Γ also stand for the longer waves that the mesh misses, so their shares, and those of the lowest frequencies, depend on the mesh. The four-phonon rates are sampled at random, so the lifetime and share of a mode that is scattered mostly that way can be far off.", "It would be 22% higher without four-phonon scattering, the same with one isotope of each element, and 1% lower by relaxation times, which treat every collision as resisting the flow. Tunnelling between modes gives 17% of it, or 0.16 W/(m K), which is left out of the shares of the heat above. Our own correction for the longest sound waves, which phono3py's mesh samples poorly, gives 10% of the conductivity. In grains of 100 nm, whose walls scatter every phonon, it is 0.78 W/(m K), or 84% as much. Of the heat in those grains, tunnelling aside, half is carried below 43 cm⁻¹ and nine tenths below 114, and the lowest three branches carry 58%. With the bulk crystal's tunnelling, the conductivity within such a grain is 1.09 W/(m K) along a, 0.52 along b and 0.74 along c. Tunnelling isn't calculated again for the mean values without four-phonon scattering, with one isotope of each element and in grains, but is held at 0.16 W/(m K).", "By the fitted force constants, the lowest optical mode at Γ is 48 cm⁻¹, moving the atoms mostly along a, with 53% of its kinetic energy on Ag, 27% on Ba and 20% on Se (19% on Se1); and the lowest mode of the waves that double the cell, at q = (0, 0, 1/2), is 26 cm⁻¹, moving the atoms mostly along b, with 40% of its kinetic energy on Se (27% on Se2 and 13% on Se1), 28% on Ba, 18% on Ag and 14% on Y. Under 40 cm⁻¹ the fit can be off by tens of cm⁻¹, and can hide a weak instability.", "At 600 K its phonons are strongly damped. Heat then also shifts their frequencies, which is left out, and can change the value by a third or more.", "A separate calculation of its harmonic spectrum, by frozen waves, found no imaginary mode at its own wavevectors."]}, "run_times": {"this_property": ["Drawing of randomly displaced supercells: 2 s on 4 vCPUs (AMD EPYC).", "r²SCAN+rVV10 single point, 122 runs: from 9 s (36 atoms, 2×2×2 k-mesh) to 85 s (60 atoms, 24 k-points) on 16 vCPUs (AMD EPYC), summing to 44 min.", "r²SCAN DFPT permittivity and Born charges with their ground state (12 atoms, 81 k-points, further k-points of its own for the field's response): 58 s on 16 vCPUs (AMD EPYC).", "phono3py and FourPhonon, phonon Boltzmann transport with three-phonon scattering and randomly sampled four-phonon processes, after a fit of force constants to given forces (12 atoms, 750 three-phonon q-points): 3.5 min on 16 vCPUs (AMD EPYC).", "Together these used 13 vCPU-hours."]}}